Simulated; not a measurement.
{"formula": "AgBiTeSe", "space_group": "P6_3mc", "property": "effective masses", "method": {"name": "r²SCAN+rVV10 without spin–orbit coupling or phonons, as the bare bands' conductivity masses, averaged over each edge's carriers at 300 K", "program": "The DFT code and BoltzTraP2 26.3.1", "known_error": "In our tests on two lead chalcogenides, of whose gaps spin–orbit coupling takes much, masses without it were about four times the measured ones or more."}, "notes": ["A carrier's mass is the harmonic mean over directions.", "The distance to the next band is the least at one k-point, among the states within 0.1 eV of the edge.", "Spin–orbit coupling splits a degenerate valence top, and can make the holes' density-of-states mass lighter.", "The remaining notes are on the crystal's structure and ground state.", "The ground state's two gaps alone don't show whether spin–orbit coupling has inverted the bands.", "r²SCAN+rVV10 puts Cu's and Ag's filled d levels too high, so such a compound's gap is typically 0.6 to 1.1 eV too narrow, and can close.", "With spin–orbit coupling a gap in r²SCAN+rVV10 is usually too narrow, unless the bands are inverted, so it needn't be nearer the real one than the gap without."], "caution": "Some of these results are doubtful; see the notes after them.", "structure": {"cell": {"a": 4.369, "c": 14.462}, "sites": [["Ag", "2a", 0, 0, 0], ["Bi", "2b", "1/3", "2/3", 0.2229], ["Te", "2b", "1/3", "2/3", 0.5858], ["Se", "2a", 0, 0, 0.3213]], "relaxed_in": "r²SCAN+rVV10", "starting_structure": "a calculated one from the Alexandria database"}, "values": {"electron_mass_mₑ": 0.16, "electron_masses_by_direction_mₑ": {"in the ab plane": 0.12, "along c": 0.92}, "electron_density_of_states_mass_mₑ": 0.52, "effective_density_of_conduction_states_at_300_K_per_cm3": 9.5e+18, "conduction_bottom_at": "Γ", "distance_to_the_next_conduction_band_eV": 0.0, "hole_mass_mₑ": 1.7, "hole_masses_by_direction_mₑ": {"in the ab plane": 2.6, "along c": 0.98}, "hole_density_of_states_mass_mₑ": 4.0, "effective_density_of_valence_states_at_300_K_per_cm3": 2e+20, "valence_top_at": "Γ", "distance_to_the_next_valence_band_eV": 0.0}, "ground_state": {"method": "r²SCAN+rVV10", "program": "dft", "energy_above_hull_meV_per_atom": 42, "magnetic_order": "none"}, "notes_on_the_results": {"notes": ["Spin–orbit coupling, which is left out, takes much of HSE06's gap, so the real masses may be far from these, and even several times lighter.", "Two bands meet at the valence top.", "Spin–orbit coupling may invert these bands, which would make these masses false."]}, "run_times": {"this_property": ["r²SCAN+rVV10 single point with band energies, 2 runs (8 atoms, 54 k-points): 11 s (bands at 28 k-points) and 12 s (bands at 1 k-point) on 4 vCPUs (AMD EPYC).", "r²SCAN+rVV10 single point with band energies, 5 runs (8 atoms, 54 k-points): from 16 s (bands at 244 k-points) to 31 s (bands at 247 k-points) on 16 vCPUs (AMD EPYC), summing to 1.8 min.", "BoltzTraP2, band interpolation and Boltzmann transport (8 atoms, 8 bands, 653 irreducible k-points): 32 s on 4 vCPUs (AMD EPYC).", "Together these used 32 vCPU-minutes."]}}